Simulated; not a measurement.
{"formula": "Rb4NaNp3Se8", "space_group": "R-3m", "property": "relaxed structure and formation energy", "method": {"name": "r²SCAN+rVV10", "program": "dft", "known_error": "On compounds of Pa to Cm in our tests, with or without rVV10, it missed over 50 measured formation enthalpies by 0.07 to 0.08 eV per atom and 147 volumes by 2.2% on average."}, "notes": ["A learned potential took the relaxation's first steps, and DFT finished it. No distortion of lower symmetry was looked for, except any that an order of spins or orbitals brings, so the crystal may be unstable against one.", "The values with spin–orbit coupling rest on a further run, with no atom moved and the spins started along c. All the others leave it out. With Pa to Cm we haven't tested the coupling's effect on the formation energy against measurement, and it can differ much between functionals and between programs.", "The hull is built from a list of measured and predicted phases of these elements, in the same method. Most of those were relaxed by a learned potential and then loosely by DFT, which in a few left the potential's cell as it was.", "In our tests the cohesive energies of Th to Cm missed by up to 1 eV per atom.", "A label such as Rb1 counts that element's sites, in the structure's order.", "The formation energy is relative to bcc Rb, bcc Na, α-Np and trigonal Se.", "Our list of phases has no other structure of this formula, so none was compared.", "A partly filled 5f shell has several states in r²SCAN, and a calculation can end in one that is up to 0.1 eV per atom above the lowest, with another gap and another ranking of the magnetic orders.", "The moments on neptunium are the spins alone, without the orbital moment, which opposes the spin and is usually as large or larger. The real moments on neptunium, and their order, may be quite different, or they may vanish.", "Neptunium has no stable isotope, so this crystal is radioactive.", "r²SCAN+rVV10 can give a metal moments that are too large, or that the real one lacks, and can choose the wrong order."], "caution": "Some of these results are doubtful; see the notes after them.", "structure": {"cell": {"a": 8.567, "c": 23.522}, "sites": [["Rb", "3a", 0, 0, 0], ["Rb", "9e", 0.5, 0, 0], ["Na", "3b", 0, 0, 0.5], ["Np", "9d", 0.5, 0, 0.5], ["Se", "6c", 0, 0, 0.2333], ["Se", "18h", 0.1589, 0.8411, 0.1014]], "relaxed_in": "r²SCAN+rVV10", "before_relaxation": {"source": "a calculated one from the Alexandria database", "space_group": "R-3m", "cell": {"a": 8.63, "c": 23.752}, "sites": [["Rb", "3a", 0, 0, 0], ["Rb", "9e", 0.5, 0, 0], ["Na", "3b", 0, 0, 0.5], ["Np", "9d", 0.5, 0, 0.5], ["Se", "6c", 0, 0, 0.2317], ["Se", "18h", 0.1571, 0.8429, 0.1027]]}}, "values": {"formation_energy_eV_per_atom": -1.64, "energy_above_hull_meV_per_atom": 17, "cohesive_energy_eV_per_atom": 4.19, "band_gap_eV": 0.0, "states_at_fermi_level_per_eV_per_atom": 0.3, "unenhanced_sommerfeld_coefficient_mJ_per_K2_per_mol_of_atoms": 0.7, "density_g_per_cm3": 5.69, "volume_Å3_per_atom": 31.15, "magnetic_order": "ferromagnetic", "kind_of_order_is_decided_in_this_method": false, "net_moment_μB_per_formula_unit": 10.0, "formation_energy_with_spin_orbit_eV_per_atom": -1.625, "band_gap_with_spin_orbit_eV": 0.0, "states_at_fermi_level_with_spin_orbit_per_eV_per_atom": 0.32, "dimensions_of_bonding": 3, "is_polar": false, "nearest_neighbours_Å": {"Np–Se": 2.86, "Na–Se": 3.01, "Rb–Se": 3.35}, "neighbours": {"Rb1": "6 Se at 3.35 Å", "Rb2": "6 Se (2 at 3.41 and 4 at 3.48 Å) [RbSe₆ octahedron, angles 77 to 103°]", "Na": "6 Se at 3.01 Å [NaSe₆ octahedron, angles 84 to 96°]", "Np": "6 Se (4 at 2.86 and 2 at 2.93 Å) [NpSe₆ octahedron, angles 85 to 95°]", "Se1": "3 Np at 2.93 Å and 3 Rb at 3.41 Å", "Se2": "2 Np at 2.86 Å, 1 Na at 3.01 Å and 3 Rb (1 at 3.35 and 2 at 3.48 Å)"}, "lowest_mixture_of_other_formulas": [{"formula": "Rb3NaNp2Se6", "space_group": "C2/m", "share_of_atoms": 0.75, "formation_energy_eV_per_atom": -1.611, "structure_is_from": "Alexandria"}, {"formula": "RbNpSe2", "space_group": "R-3m", "share_of_atoms": 0.25, "formation_energy_eV_per_atom": -1.794, "structure_is_from": "Alexandria"}], "energy_above_that_mixture_meV_per_atom": 17}, "notes_on_the_results": {"notes": ["The states at the Fermi level are averaged over about 0.1 eV. Its bands overlap so little that this average may be what gives it most of them, so they and the Sommerfeld coefficient are only rough.", "Through its 6 Se, Na shares edges with 6 Np. Through its 6 Se, Np shares edges with 2 Na and 4 Np. That count leaves out Rb.", "The relaxed crystal is itself among the listed phases, one from Alexandria.", "The magnetic order is undecided, since an order that lay near or below parallel spins in rougher runs has no final run on this structure.", "A distortion to a lower symmetry strains the crystal by up to 0.2% and shifts atoms by up to 0.03 Å, which is averaged out in the structure that is given. Before that averaging, 2/3 of Np has 6 Se (2 at 2.87, 2 at 2.89 and 2 at 2.94 Å) and 1/3 has 6 Se (4 at 2.83 and 2 at 2.91 Å).", "Any gap is under 0.05 eV, as the valence and conduction bands touch or nearly do. They are at most 0.01 eV apart. r²SCAN puts the filled 5f levels of neptunium too high and the empty ones too low, which can close a gap, and then makes its magnetic order unreliable.", "With spin–orbit coupling it has no gap, as the valence and conduction bands, of both spins together, overlap by at least 0.04 eV. Without it there is none, as they touch."]}, "run_times": {"relaxation_and_ground_state": ["The learned potential PET-OMat, first guess at the structure, which DFT may not use (16 atoms): 7 s on 4 vCPUs (AMD EPYC).", "r²SCAN+rVV10 single point (16 atoms, 25 k-points, spin-polarised): 11 min on 4 vCPUs (Intel Xeon).", "r²SCAN+rVV10 single point, 7 runs (spin-polarised): from 2.4 min (16 atoms, 100 k-points, light settings) to 12 min (16 atoms, 420 k-points) on 16 vCPUs (Intel Xeon), summing to 41 min.", "r²SCAN+rVV10 single point, 2 runs (16 atoms, spin-polarised): 90 s (448 k-points) and 31 min (420 k-points) on 32 vCPUs.", "r²SCAN+rVV10 relaxation, 5 runs (16 atoms, spin-polarised): from 2.7 min (108 k-points, 6 steps) to 60 min (420 k-points, 6 steps) on 16 vCPUs, summing to 2.1 h.", "r²SCAN+rVV10 relaxation (16 atoms, 108 k-points, spin-polarised, 5 steps): 21 min on 32 vCPUs (Intel Xeon).", "r²SCAN+rVV10 relaxation, with its SCF unconverged (16 atoms, 108 k-points, spin-polarised): 11 min on 16 vCPUs (Intel Xeon).", "r²SCAN+rVV10 single point with band energies (16 atoms, 420 k-points, bands at 139 k-points, spin-polarised): 21 min on 32 vCPUs (Intel Xeon).", "r²SCAN+rVV10 single point with band energies, 5 runs (16 atoms, 420 k-points, spin-polarised): from 5.4 min (bands at 139 k-points) to 16 min (bands at 30 k-points) on 16 vCPUs, summing to 55 min.", "r²SCAN+rVV10 single point with density of states (16 atoms, 48 k-points, 384-point k-mesh for the density of states, spin-polarised): 4.0 min on 16 vCPUs (Intel Xeon).", "r²SCAN+rVV10+SOC single point with density of states (16 atoms, 48 k-points, 384-point k-mesh for the density of states): 21 min on 16 vCPUs (AMD EPYC).", "r²SCAN+rVV10+SOC single point with band energies (16 atoms, 48 k-points, bands at 16 k-points): 13 min on 16 vCPUs (AMD EPYC).", "Together these used 112 vCPU-hours."]}}